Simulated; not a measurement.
{"title": "Electromigration: the electrons' wind on Al as it jumps into a vacancy of Ru2Al3", "method": "Plane-wave PAW DFT, at 570 eV with a Fermi–Dirac smearing of 0.1 eV and no spin–orbit coupling, in a cell of 125 sites at the cold lattice. r²SCAN relaxed this named jump's ends, from shaken starts, and its path, by a nudged elastic band of five images that also tried three routes to the side, and searched its start and top for lower electronic states. Other routes through the crystal weren't searched here. On a spline through that band, and with no further relaxation, 9 images gave self-consistent Hamiltonians on 4×4×4 k-points, which the program projected on s, p and d orbitals on 2×2×2. The highest energy is that of a parabola through the top three. The wind is from our own script, and not from that program. It sets each Hamiltonian into the infinite crystal, solves for the scattered waves at the Fermi level (broadened by 0.06 eV) to all orders, fills them as a current would with one relaxation time for all, and sums their work on the atom and its yielding neighbours. Between images it interpolates the Hamiltonians by a cubic, and takes more points of that wherever the force peaks. PBEsol, RPBE and LAK take the same path, scaled to each one's own volume of the crystal, and start from the same spin state. This is a jump in the bulk, whereas atoms in a thin line mostly move along its boundaries and faces. LAK's energies aren't given.", "our tests": "From cells of 64 sites to ones of 108 or 125, r²SCAN's K changed by 1 to 11% for the own atoms of Al, Cu and Mo, by 9 µΩ·cm (over half of a value near zero) for Rh's, and by 40% for Ni in NiAl. From about 100 sites to twice as many, it changed by 7% for that jump and by 4% for one of Al in CuAl2. Twice as many images changed it by 2% or less for Mn in Cu and Nb in Al3Nb, by 3 and 12 µΩ·cm (17% and nearly all, of values near zero) for Ir in IrAl and Rh in RhSi, and by 6 to 48% for Co in Cu, Rh, Ir, W and Co2Si, whose electronic state seems to switch on the way. A band of 11 images changed it by at most 5% in five crooked jumps, and twice the broadening raised Mo's by 11%. On unrelaxed jumps in PBEsol, a rough second route through the program's own linear response gave the force at the top within about 15% in Cu and Al and 35% in Mo. The single relaxation time is untested, and matters most where electrons and holes nearly cancel.", "lab check": "This method missed its lab check. Against 14 firmly measured effective charges times resistivities, nearly all in noble or simple metals, the main method had the wrong sign in 1 (sodium, whose cold cell distorted), and erred by a factor of 1.7 on average, with a wrong sign counted as tenfold. Against 14 less certain ones it had the wrong sign in 4, and the factor was 3.3. In transition metals its sign was wrong in 3 of 4. Most measurements include the direct force, and laboratories differ severalfold. We found none for Ru, Mo, Rh, Ir, W or a compound.", "host": {"formula": "Ru2Al3", "structure": "Os2Al3 type", "space group": "I4/mmm (139)", "a, b and c in r²SCAN, Å": [3.077, 3.077, 14.289]}, "jump": {"sites": "from the Al site 2a to the Al site 4e", "length, Å": 2.77, "in units of a, b and c": [0.0, 0.0, -0.19], "its path, in r²SCAN": "With its copies this jump leads only among a few sites, so it carries no matter by itself."}, "result": {"about": "K is the current's work over the whole jump, divided by the jump's length, the charge e and the current density. It's negative where the atom is pushed along the electrons' flow, towards the anode, and K over the metal's resistivity is the wind's part of this jump's effective charge Z*. The field's direct force isn't in it. An element's measured Z* combines all the jumps that carry it through the crystal, and a solute's also has the flow of vacancies around it.", "the wind's coefficient K, in µΩ·cm, for a current along the jump": {"r²SCAN": -92, "PBEsol": -81, "RPBE": -83, "LAK": -105}, "K with the Fermi level 0.05 eV lower and higher, in r²SCAN": [-88, -97], "direction": "As calculated, with the current along the jump, the wind pushes it along the electrons' flow in each method, and their range is 27% of their mean. K's real sign may be the opposite, since this method often had the wrong sign against the few, uncertain measurements in transition metals.", "the size of its mean force at 10 MA/cm², in r²SCAN, eV/µm": 0.092, "the highest energy over the start, with no current, eV": {"r²SCAN": 2.07, "PBEsol": 1.99, "RPBE": 1.81}, "rates": {"about": "The common logarithm of (kT/h) exp(−E/kT), per second, for this jump once the vacancy is there, with the highest energy as E. The prefactor is assumed, so it may be a power of ten or two off. In our tests, larger cells changed such barriers by up to 7%, or by up to about 2.5 powers of ten at 105 °C.", "105 °C": {"r²SCAN": -14.7, "PBEsol": -13.6, "RPBE": -11.2}, "400 °C": {"r²SCAN": -2.4, "PBEsol": -1.8, "RPBE": -0.4}}, "the highest energy over the end, for the jump back, eV": {"r²SCAN": 0.71, "PBEsol": 0.58, "RPBE": 0.56}}, "along the path, in r²SCAN": {"the atom's progress along the jump at each image, Å": [0.03, 0.29, 0.59, 0.95, 1.31, 1.66, 2.02, 2.36, 2.64], "energy at each image, eV": [0.0, 0.19, 0.73, 1.47, 1.97, 2.06, 1.83, 1.5, 1.36], "K in each stretch between images, µΩ·cm": [3, -116, -159, -165, -129, -62, -50, -73], "its nearest atoms in r²SCAN, Å": {"at the start": ["4 Ru at 2.60", "4 Ru at 2.68", "1 Al at 2.81", "4 Al at 3.08"], "at the top": ["4 Ru at 2.33"]}, "the whole defect's resistivity, µΩ·cm per at.%": {"by our script, with Ziman's formula, along the jump": {"at the start": 73.0, "at the middle image": 55.1}, "at the start, as a mean over directions": {"by that formula": 35.0, "by the program's own solver, in r²SCAN": 32.8}}}, "series": ["The electrons' wind on the host atoms in conductors for wiring"], "structures, in r²SCAN": {"crystal": {"primitive vectors, Å": [[0.0, -3.0769, 0.0], [-3.0769, 0.0, 0.0], [1.5385, -1.5385, -7.1445]], "atoms, Å": ["Al 0 0 0", "Al 0 -3.0769 -2.7707", "Al -1.5385 -1.5385 -4.3738", "Ru 0 -3.0769 -5.6326", "Ru -1.5385 -1.5385 -1.5119"], "supercell, in primitive vectors": [[2, -2, 1], [-2, -3, -1], [3, 2, -1]]}, "the jump's two sites, Å": [[0.0, 0.0, 0.0], [0.0, 0.0, -2.7707]], "the atom and its nearest at the start, from its first site": ["Al 0 0 -0.026", "Ru 1.514 -1.514 -1.503", "Ru -1.512 -1.514 -1.503", "Ru 1.513 1.514 -1.503", "Ru -1.513 1.514 -1.503", "Ru 1.544 -1.544 1.527", "Ru 1.544 1.545 1.527", "Ru -1.545 1.544 1.526", "Ru -1.545 -1.545 1.526", "Al 0 0 2.78", "Al 3.08 0 0.008", "Al -3.08 0 0.008", "Al 0 3.081 0.008", "Al 0 -3.081 0.008", "Al -3.067 0 -2.747", "Al 3.067 0 -2.747", "Al 0 3.069 -2.747", "Al 0 -3.068 -2.747"], "the atom and its nearest at the top, from its first site": ["Al 0.001 0 -1.575", "Ru 1.647 -1.646 -1.477", "Ru -1.646 -1.646 -1.478", "Ru 1.647 1.646 -1.477", "Ru -1.646 1.646 -1.478", "Al 3.08 0 -2.743", "Al 0 3.08 -2.743", "Al 0 -3.08 -2.744", "Al -3.08 0 -2.744", "Al 1.469 1.47 -4.305", "Al 1.47 -1.47 -4.305", "Al -1.469 -1.47 -4.304", "Al -1.469 1.47 -4.304", "Al 0 -3.092 0.006", "Al -3.092 0 0.006", "Al 3.092 0 0.006", "Al 0 3.092 0.006", "Ru 1.545 -1.545 1.495", "Ru 1.545 1.545 1.495", "Ru -1.545 1.545 1.495", "Ru -1.546 -1.546 1.495"]}, "run_times": ["r²SCAN relaxation of the perfect crystal (5 atoms): 13 s on 8 vCPUs (AMD EPYC).", "r²SCAN relaxations and nudged elastic band in the DFT code (124 atoms): 3,144 s on 16 vCPUs (AMD EPYC).", "r²SCAN single points along a jump, with their models in local orbitals, in the DFT code (124 atoms): 3,188 s on 32 vCPUs (AMD EPYC 9755).", "PBEsol stresses of the perfect crystal, for its volume, in the DFT code (5 atoms): 23 s on 8 vCPUs (AMD EPYC).", "PBEsol single points along a jump, with their models in local orbitals, in the DFT code (124 atoms): 2,780 s on 32 vCPUs (AMD EPYC 9755).", "RPBE stresses of the perfect crystal, for its volume, in the DFT code (5 atoms): 24 s on 8 vCPUs (AMD EPYC).", "RPBE single points along a jump, with their models in local orbitals, in the DFT code (124 atoms): 1,863 s on 32 vCPUs (AMD EPYC 9755).", "LAK stresses of the perfect crystal, for its volume, in the DFT code (5 atoms): 39 s on 8 vCPUs (AMD EPYC).", "LAK single points along a jump, with their models in local orbitals, in the DFT code (124 atoms): 3,360 s on 32 vCPUs (AMD EPYC 9755).", "r²SCAN residual resistivity in the DFT code (124 atoms): 151 s on 16 vCPUs (AMD EPYC)."]}